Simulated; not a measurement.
{"formula": "CsPrP4O12", "space_group": "P2_1", "property": "relaxed structure and formation energy", "method": {"name": "r²SCAN", "program": "our DFT code", "known_error": "On compounds of trivalent lanthanides with 4f in the core in our tests, it missed measured volumes by 1.5% and five formation enthalpies by 0.1 eV per atom on average. Its competing phases and elements may have used any of our builds. Put on one zero, their energies agreed within 0.13 meV per atom in nine of ten, but about one magnetic run in fifty ended in another state."}, "notes": ["A learned potential took the relaxation's first steps, and DFT finished it. No distortion of lower symmetry was looked for, except any that an order of spins or orbitals brings, so the crystal may be unstable against one.", "The hull is built from a list of measured and predicted phases of these elements, in the same method. Most of those were relaxed by a learned potential and then loosely by DFT, which in a few left the potential's cell as it was.", "A label such as P1 counts that element's sites, in the structure's order.", "The formation energy is relative to bcc Cs, double hcp Pr, black P (measured enthalpies usually start from red P or else from white P, which lies higher) and O₂ molecules.", "A real form can lie above another if it is made at high pressure or temperature. DFT can also misrank two forms, as r²SCAN puts rutile above anatase, and hcp Co above bcc.", "Pr is calculated as trivalent, with its 4f electrons held in the core, so their moment and levels are left out. Its PAW file is pslibrary's, regenerated with an added f projector that was set by agreement with VASP.", "Holding 4f in the core leaves false steps in formation energy from one lanthanide to the next. In our tests against measurement, and relative to La₂O₃, the sesquioxides in plain r²SCAN are bound too weakly by 0.4 eV for each Pr, 0.25 for Nd and 0.1 for Sm, and too strongly by up to 0.1 for Tb to Er and 0.2 for Tm. Gd's and Lu's, with 4f in the valence, are 0.15 and 0.2 too weak on that scale. The steps are smaller in alloys. The energy above the hull mostly cancels these steps. A frozen 4f shell overstates the lanthanides' contraction. In our r²SCAN tests against measured cells, insulators' volumes were typically 2% too large with Pr or Nd and 1 to 2% too small with Dy to Tm, against 0.5% too large with Y, La or Lu. Pr's filled 4f level can really lie above the anions' bands, and narrow the gap greatly. Pr₂O₃'s measured optical gap is 3.9 eV (quoted by Boust et al., arXiv:2110.00400), while in our test HSE06 gave 5.3 with Pr's 4f shell frozen.", "The gap in r²SCAN is usually too narrow, unless a real 4f level lies inside it."], "caution": "Some of these results are doubtful; see the notes after them.", "values": {"formation_energy_eV_per_atom": -2.654, "energy_above_hull_meV_per_atom": 6, "band_gap_eV": 6.07, "gap_is_direct": false, "least_direct_gap_eV": 6.1, "density_g_per_cm3": 3.35, "volume_Å3_per_atom": 16.22, "magnetic_order_without_4f_moments": "none", "dimensions_of_bonding": 3, "is_polar": true, "nearest_neighbours_Å": {"P–O": 1.47, "Pr–O": 2.4, "Cs–O": 3.04}, "neighbours": {"Cs": "10 O at 3.04 to 3.80 Å [3 more O at 4.01 to 4.12 Å]", "Pr": "8 O at 2.40 to 2.56 Å", "P1, P2, P3 and P4": "4 O at 1.47 to 1.62 Å", "O1": "1 P at 1.49 Å, 1 Pr at 2.51 Å and 2 Cs at 3.45 and 3.62 Å", "O2, O3, O7 and O11": "1 P at 1.48 to 1.49 Å, 1 Pr at 2.44 to 2.56 Å and 1 Cs at 3.04 to 3.26 Å", "O4 and O6": "2 P at 1.60 to 1.61 Å (131 to 144° apart)", "O5 and O12": "2 P at 1.60 to 1.62 Å (131 to 132° apart) and 1 Cs at 3.20 to 3.53 Å", "O8 and O10": "1 P at 1.48 to 1.49 Å, 1 Pr at 2.40 to 2.54 Å and 1 Cs at 3.55 to 3.80 Å", "O9": "1 P at 1.47 Å and 1 Pr at 2.44 Å"}, "shortest_distances_of_other_pairs_Å": {"Cs–P": 3.66}, "lowest_mixture_of_other_formulas": [{"formula": "PrP3O9", "space_group": "C222_1", "share_of_atoms": 0.722, "formation_energy_eV_per_atom": -2.706, "structure_is_from": "the Materials Project"}, {"formula": "CsPO3", "space_group": "P2_1/c", "share_of_atoms": 0.278, "formation_energy_eV_per_atom": -2.452, "structure_is_from": "the Materials Project"}], "energy_above_that_mixture_meV_per_atom": -18}, "measured": ["Measured at an unlisted temperature: a = 7.159 Å, b = 9.190 Å, c = 8.809 Å and β = 99.66° (Izvestiya Akademii Nauk SSSR, Neorganicheskie Materialy 14, 284, 1978; COD 1525050). The relaxed volume is 2.2% larger. In the measured cell, the relaxed fractional coordinates put every atom within 0.06 Å of its measured place.", "Measured: volume 15.87 Å³/atom (diffraction)."], "structure": {"cell": {"a": 7.201, "b": 9.274, "c": 8.862, "beta": 99.48}, "sites": [["Cs", "2a", 0.1706, 0.0057, 0.1759], ["Pr", "2a", 0.2986, 0.8412, 0.6974], ["P", "2a", 0.1459, 0.4676, 0.5436], ["P", "2a", 0.1939, 0.4141, 0.2277], ["P", "2a", 0.4163, 0.6147, 0.0708], ["P", "2a", 0.4398, 0.2331, 0.6265], ["O", "2a", 0.0069, 0.87, 0.8159], ["O", "2a", 0.0391, 0.8936, 0.4906], ["O", "2a", 0.1584, 0.6037, 0.6323], ["O", "2a", 0.2259, 0.4984, 0.3882], ["O", "2a", 0.2269, 0.5414, 0.113], ["O", "2a", 0.2912, 0.3583, 0.6395], ["O", "2a", 0.3451, 0.3038, 0.2331], ["O", "2a", 0.3468, 0.0909, 0.5941], ["O", "2a", 0.358, 0.6864, 0.9221], ["O", "2a", 0.4227, 0.7865, 0.4682], ["O", "2a", 0.4253, 0.0094, 0.9096], ["O", "2a", 0.4549, 0.7389, 0.1979]], "relaxed_in": "r²SCAN", "before_relaxation": {"source": "a measured one from the Crystallography Open Database", "space_group": "P2_1", "cell": {"a": 7.159, "b": 9.19, "c": 8.809, "beta": 99.66}, "sites": [["Cs", "2a", 0.1721, 0, 0.1747], ["Pr", "2a", 0.2987, 0.8344, 0.6972], ["P", "2a", 0.1454, 0.4656, 0.5421], ["P", "2a", 0.1916, 0.4145, 0.2266], ["P", "2a", 0.4184, 0.6151, 0.0717], ["P", "2a", 0.4399, 0.2304, 0.6237], ["O", "2a", 0.0104, 0.8704, 0.8175], ["O", "2a", 0.0397, 0.8944, 0.4925], ["O", "2a", 0.1613, 0.6009, 0.6345], ["O", "2a", 0.2213, 0.5007, 0.3881], ["O", "2a", 0.2271, 0.544, 0.1109], ["O", "2a", 0.2879, 0.3561, 0.6356], ["O", "2a", 0.3477, 0.3034, 0.2318], ["O", "2a", 0.3495, 0.0878, 0.5953], ["O", "2a", 0.3617, 0.6911, 0.9228], ["O", "2a", 0.4234, 0.7858, 0.469], ["O", "2a", 0.4248, 0.0095, 0.9086], ["O", "2a", 0.461, 0.7389, 0.1986]]}}, "notes_on_the_results": {"notes": ["Through its 8 O, Pr shares corners with 8 P. Through its 4 O, each P shares corners with 2 Pr and 2 P (P–O–P 131 to 144°). That count leaves out Cs.", "The crystal lies 6 meV per atom above another structure of this formula, a measured one (COD 2213298) in space group P2_1/c. That structure has a formation energy of −2.660 eV per atom and 14.5 Å³ per atom, and is listed with 72 atoms in its primitive cell. On its own mesh of k-points, that structure's gap is 6.4 eV in r²SCAN.", "The relaxed crystal is itself among the listed phases, one from the Materials Project, and the Materials Project or the COD lists a sample in its space group.", "No moments survive from a start with parallel spins.", "The band gap is indirect, from the zone-boundary point k = (0.5, 0, 0) to Γ. The least direct gap lies at Γ. Here k is in the reciprocal axes of the conventional cell."]}, "run_times": {"relaxation_and_ground_state": ["The learned potential PET-OMat, first guess at the structure, which DFT may not use (36 atoms): 16 s on 4 vCPUs (AMD EPYC).", "Our DFT code, r²SCAN single point, 2 runs (36 atoms): 23 s (20 k-points, spin-polarised) and 29 s (60 k-points) on 16 vCPUs (AMD EPYC).", "Our DFT code, r²SCAN relaxation (36 atoms, 20 k-points, 6 steps): 32 s on 16 vCPUs (AMD EPYC).", "Our DFT code, r²SCAN single point with band energies, 2 runs (36 atoms, 20 k-points): 41 s (bands at 26 k-points) and 56 s (bands at 69 k-points) on 16 vCPUs (AMD EPYC).", "Together these used 49 vCPU-minutes."]}}